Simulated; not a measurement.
{"formula": "Mg2VN3", "space_group": "Cmc2_1", "property": "point defect", "of": {"defect": "Li on Mg's site"}, "method": {"name": "DD-RSH-CAM supercell at one k-point, with the atoms held where r²SCAN left them after a search in PBEsol, and corrected for its size", "program": "VASP 6.6.1, with our DFT code for the band gap and the permittivities, and pydefect 0.10.1 for the correction", "known_error": "Four deep acceptors' levels were 0.4 to 1.2 eV deeper than measured."}, "notes": ["Charges from +1 to −1 were calculated, in a supercell of 72 atoms whose images lie 9.8 Å apart. There, at one mean-value k-point, away from Γ, VASP relaxed ten defect structures with PBEsol, and then, with r²SCAN, the best at each charge that the defect held. A relaxation stops, often at its first step in the second functional, once it is predicted to gain under 4 meV more in the first or 8 meV in the second, and that gain is counted. One that runs out of steps may have up to 50 meV left. The size correction (after Kumagai and Oba) uses a static permittivity of 10.4 to 14.4 by axis.", "VASP then ran DD-RSH-CAM on three of the defect's structures and on the perfect cell, with the atoms held. Those are the states that were stable in r²SCAN or might become so, and the hybrid hasn't tested any other charge. The valence-band top is the perfect cell's highest level, moved by r²SCAN's step from its k-point to the true top, and the gap of 3.7 eV is DD-RSH-CAM's by our DFT code. DD-RSH-CAM's share of exact exchange falls from 100% at short range to 18% at long range, which is the inverse of the crystal's electronic permittivity, and is half way between at 0.4 Å. Where a band edge is made of d levels whose shell isn't full, DD-RSH-CAM's gap can be far too wide: by 1 to 3 eV in the monoxides from MnO to NiO (Liu et al., 2020, J. Phys.: Condens. Matter 32, 015502). In our tests it is 0.7 eV too wide in TiO₂, whose shell is empty, and in LiCoO₂, whose cobalt has no moment, it is 6.5 eV where HSE06 gives 4.2.", "Only the nearest neighbours are listed, so longer bonds may be left out.", "The remaining notes are on the crystal's structure and ground state.", "The gap in r²SCAN is typically 20 to 30% too narrow, by our tests."], "caution": "Some of these results are doubtful; see the notes after them.", "values": {"host_band_gap_eV": 3.75, "stable_charges": [0, -1], "further_charges_may_be_stable": true, "transition_levels": [{"charges": "0/-1", "above_valence_band_eV": 0.88, "below_conduction_band_eV": 2.87}]}, "structure": {"cell": {"a": 9.849, "b": 5.788, "c": 5.05}, "sites": [["Mg", "8b", 0.1648, 0.1661, 0], ["V", "4a", 0, 0.3361, 0.4943], ["N", "4a", 0, 0.3641, 0.1296], ["N", "8b", 0.1484, 0.1839, 0.5824]], "relaxed_in": "r²SCAN", "starting_structure": "a calculated one from the Materials Project"}, "ground_state": {"method": "r²SCAN", "program": "our DFT code", "energy_above_hull_meV_per_atom": 0, "magnetic_order": "none"}, "notes_on_the_results": {"notes": ["As the Fermi level rises through the gap, the defect's charge goes from 0 to −1. (0/−1) lies 0.88 eV above the valence-band top and 2.87 eV below the conduction-band bottom. No positive state was found to be stable in the gap (but no starting structure put a second hole into the first one's distortion).", "Counting from the valence-band top, the study from r²SCAN's energies, in HSE06's gap of 3.1 eV, has (0/−1) at 0.45 eV. That puts (0/−1) 2.61 eV below HSE06's conduction-band bottom. That study's energy at a charge of 0 isn't plain r²SCAN's, whose self-interaction tends to spread a carrier. The trapped hole's energy is taken from its orbital, as calculated in the same structure without that carrier.", "At a charge of −1, it has 4 N at 2.10 to 2.16 Å, where Mg had 4 N at 2.07 to 2.12 Å. At a charge of 0, with one unpaired electron and 40% of the atoms' spin on one N, it has 4 N at 2.05 to 2.43 Å, where Mg had 4 N at 2.07 to 2.12 Å.", "At a charge of 0, DD-RSH-CAM leaves a force of 1.8 eV/Å, net of any in the perfect cell, on an atom, so that state might gain up to some tenths of an eV by relaxing. With self-interaction taken out, the study in r²SCAN traps a hole 0.45 eV from the valence-band top, at a charge of 0. Methods can differ by half an eV or more on such a carrier, even on one structure."]}, "run_times": {"this_property": ["Our DFT code, r²SCAN DFPT permittivity and Born charges with their ground state (12 atoms, 96 k-points, further k-points of its own for the field's response): 7 s on 16 vCPUs (AMD EPYC).", "Our DFT code, RPA@r²SCAN dielectric matrix at one q-point with its ground state (12 atoms, 4 k-points, 1,292 empty bands, 150 eV screening cutoff): 36 s on 16 vCPUs (Intel Xeon).", "Our DFT code, DD-RSH-CAM single point (12 atoms, 64 k-points): 23 s on 16 vCPUs (AMD EPYC).", "Our DFT code, DD-RSH-CAM's screened stand-in single point with band energies (12 atoms, 64 k-points, bands at 4 k-points): 48 s on 16 vCPUs (Intel Xeon).", "Our DFT code, r²SCAN single point (12 atoms, 72 k-points): 5 s on 4 vCPUs (Intel Xeon 6975P-C).", "Our DFT code, HSE06 single point with band energies (12 atoms, 64 k-points, bands at 4 k-points): 47 s on 16 vCPUs (Intel Xeon).", "Our DFT code, r²SCAN single point with band energies (12 atoms, 126 k-points, bands at 4 k-points): 15 s on 4 vCPUs (Intel Xeon).", "Our DFT code, r²SCAN DFPT Γ-point phonons, permittivity and Born charges with their ground state (12 atoms, 96 k-points, further k-points of its own for the field's response): 87 s on 4 vCPUs (Intel Xeon Platinum 8175M).", "pydefect, finite-size charge corrections, 15 runs: 2 to 3 s each on 4 vCPUs (AMD EPYC), summing to 36 s.", "Its runs, timed or not, include those on the perfect crystal, and the semilocal search for the defect's structures."]}}